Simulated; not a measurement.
{"formula": "La5AlSi2", "space_group": "I4/mcm", "property": "phonon-limited electrical resistivity", "method": {"name": "An attempt at harmonic phonons and their coupling to each spin's electrons by linear response in PBEsol, without spin–orbit coupling", "program": "dft", "known_error": "It leaves out magnons and disorder of the spins, and in our tests it gave 0.24 to 0.79 times the measured resistivities of seven magnets that are ordered at 300 K, and Fe's current a polarisation of 21%, against 77% measured in a film (arXiv:2412.20531)."}, "notes": ["It's in PBEsol since we don't run r²SCAN's linear response on magnets."], "caution": "The crystal's structure or ground state is in some doubt; see the notes after the results.", "structure": {"cell": {"a": 8.096, "c": 14.396}, "sites": [["La", "4c", 0, 0, 0], ["La", "16l", 0.1799, 0.6799, 0.1435], ["Al", "4a", 0, 0, 0.25], ["Si", "8h", 0.3893, 0.8893, 0]], "relaxed_in": "r²SCAN", "starting_structure": "a calculated one from the Alexandria database"}, "values": {"resistivity_300K_microohm_cm": null}, "ground_state": {"method": "r²SCAN", "program": "dft", "energy_above_hull_meV_per_atom": 8, "magnetic_order": "ferromagnetic"}, "notes_on_the_results": {"notes": ["No value is given. PBEsol loses its moments, so the response would be of another state than the ground state's. Either state may be the real one.", "The remaining notes are on the crystal's structure and ground state.", "DFT often gives a metal weak moments that the real one lacks, so this one's may not be real."]}, "run_times": {"this_property": ["PBEsol single point, 2 runs (16 atoms): 36 s (3×3×3 k-mesh, spin-polarised) and 40 s (200 k-points) on 4 vCPUs (Intel Xeon).", "PBEsol single point (16 atoms, 200 k-points, spin-polarised): 24 s on 16 vCPUs (Intel Xeon).", "PBEsol relaxation (16 atoms, 5×5×5 k-mesh, 6 steps): 12 s on 16 vCPUs (Intel Xeon).", "Together these used 15 vCPU-minutes."]}}